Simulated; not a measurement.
{"formula": "NiPt", "space_group": "P4/mmm", "property": "magnetic ground state among collinear orders", "method": {"name": "r²SCAN", "program": "our DFT code", "known_error": "On metals of V to Ni other than oxides and halides in our tests, it told rightly whether a magnet has a net moment or is an antiferromagnet in 82 of 96, made strong magnets' net moments 14% too large on average, and gave moments to 13 of 22 that have no magnetic order. Its competing phases and elements may have used one too. Put on one zero, their energies agreed within 0.13 meV per atom in nine of ten, but about one magnetic run in fifty ended in another state."}, "notes": ["The moments are spins alone, and a site's is that within a sphere whose radius is about 0.4 of its atom's shortest bond.", "The values with spin–orbit coupling rest on a further run, with no atom moved and the spins started along c. All the others leave it out.", "Moments that are too large can reverse the polarisation's sign, as they do in iron.", "In our tests r²SCAN made most magnetic metals' net moments too large, a few by over half. A weak moment can be several times too large, and even a large one may not be real."], "caution": "Some of these results are doubtful; see the notes after them.", "structure": {"cell": {"a": 2.71, "c": 3.572}, "sites": [["Ni", "1a", 0, 0, 0], ["Pt", "1d", 0.5, 0.5, 0.5]], "relaxed_in": "r²SCAN", "starting_structure": "a calculated one from the Materials Project"}, "values": {"magnetic_order": "ferromagnetic", "kind_of_order_is_decided_in_this_method": true, "net_moment_μB_per_formula_unit": 1.29, "magnetisation_T": 0.57, "site_moments_μB": {"Ni": 0.97, "Pt": 0.4}, "spin_polarisation_at_fermi_level_percent": -61, "with_spin_orbit": {"sizes_of_spin_moments_μB": {"Ni": 0.93, "Pt": 0.38}, "net_spin_moment_μB_per_formula_unit": 1.23}, "without_it_on_the_same_k_points": {"sizes_of_spin_moments_μB": {"Ni": 0.96, "Pt": 0.39}, "net_spin_moment_μB_per_formula_unit": 1.27}, "list_of_orders": [{"order": "parallel spins", "energy_meV_per_magnetic_atom": 0}, {"order": "spins opposed in all of the Ni–Ni pairs at 2.71 Å and all at 3.57 Å (no moment on Pt)", "energy_meV_per_magnetic_atom": 35}, {"order": "spins opposed in none of the Ni–Ni pairs at 2.71 Å and all at 3.57 Å (no moment on Pt)", "energy_meV_per_magnetic_atom": 60}, {"order": "spins opposed in all of the Ni–Ni pairs at 2.71 Å and none at 3.57 Å (no moment on Pt)", "energy_meV_per_magnetic_atom": 67}]}, "measured": ["Measurements find no magnetic order, at 1.5 and 4.2 K, by magnetisation in high fields (Gillespie et al., AIP Conference Proceedings, 1972).", "Measured on Ni0.5Pt0.5 (alloy, Fm-3m): ordered moment 0.28 μB (for Ni, magnetic diffuse neutron scattering).", "Measured on Ni0.5Pt0.5 (alloy, Fm-3m): ordered moment 0.17 μB (for Pt, magnetic diffuse neutron scattering).", "Measured on Ni0.5Pt0.5 (alloy, Fm-3m): saturation moment per atom 0.22 μB (average moment per atom).", "Measured on NiPt (disordered, Fm-3m): saturation moment per atom 0.25 μB (disordered, vibrating sample magnetometer)."], "ground_state": {"method": "r²SCAN", "program": "our DFT code", "energy_above_hull_meV_per_atom": 0}, "repeats": [{"of": "relaxation and ground state", "report": ["VASP relaxed NiPt again in r²SCAN, from our DFT code's structure but with its own starting spins, with VASP's own PAW files and energies of the elements. Our DFT code's values are in brackets.", "It has space group P4/mmm, with a = 2.709 Å (2.710 Å), c = 3.575 Å (3.572 Å).", "Formation energy: −0.131 eV per atom (−0.132).", "Volume: 13.11 Å³ per atom (13.12).", "Gap: 0.00 eV (0.00).", "Net moment: 1.29 μB per formula unit (1.29).", "Largest site moment: 0.97 μB (0.97).", "Magnetism: ferromagnetic, with a net moment of 1.29 μB per formula unit (μ₀M = 0.572 T). The moments within atomic spheres, whose radii are about 0.4 of each atom's shortest bond and so grow with it, are Ni 0.97, Pt 0.40 μB.", "This is the lowest state found from 11 collinear starts. On the structure relaxed from parallel spins, rougher runs with fewer k-points give the states these energies in meV per Ni, by the share of Ni–Ni pairs that are opposed: parallel, 0; all at 2.71 Å and all at 3.57 Å (no moment on Pt), +36; none at 2.71 Å and all at 3.57 Å (no moment on Pt), +58; half at 2.71 Å and none at 3.57 Å (no moment on Pt), +67. With each relaxed and with the full k-points, the best other state lies 34 meV per Ni higher. The list leaves out further states, from +76 up."], "run_times": {"this_calculation": ["VASP, r²SCAN single point, 10 runs (light settings): from 35 s (2 atoms, 245 k-points, spin-polarised) to 14 min (8 atoms, 512 k-points, spin-polarised) on 4 vCPUs, summing to 46 min.", "VASP, r²SCAN single point, 3 runs (spin-polarised, light settings): from 5.1 min (4 atoms, 1,024 k-points) to 8.6 min (8 atoms, 512 k-points) on 16 vCPUs, summing to 19 min.", "The learned potential PET-OMat, finite-difference Hessian to precondition DFT's relaxation, 6 runs: from 8 s to 12 s (both of those: 2 atoms) on 4 vCPUs (Intel Xeon), summing to 58 s.", "VASP, r²SCAN relaxation, 6 runs (spin-polarised, 2 steps): from 69 s (2 atoms, 1,694 k-points) to 10 min (4 atoms, 2,000 k-points) on 16 vCPUs, summing to 25 min.", "VASP, r²SCAN single point with band energies (2 atoms, 4,000 k-points, bands at 356 k-points, spin-polarised): 1.7 min on 16 vCPUs (Intel Xeon).", "Together these used 15 vCPU-hours."]}}], "notes_on_the_results": {"notes": ["By their coarse meshes of k-points, the list's energies can be several meV off.", "The polarisation is averaged over about 0.1 eV, and is negative since it favours the minority spin.", "Learned potentials relaxed some other structures of this formula and put them higher, and DFT didn't calculate them, so one may still be lower.", "This is the lowest state found from 11 collinear starts. The list's distances and energies, per Ni, are from rougher runs with fewer k-points, on the structure relaxed from parallel spins. With the two compared states relaxed and with the full k-points, the best other state lies 37 meV per Ni higher. The list leaves out further states, from +69 up."]}}